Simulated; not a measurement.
{"formula": "Zr2Mo", "space_group": "Fd-3m", "property": "Bader charges", "method": {"name": "r²SCAN, with Bader's analysis of the density", "program": "our DFT code", "known_error": "In our tests on over 100 crystals, our DFT code's and VASP's mean charges of an element differed by 0.01 e in the median, and by about 0.3 e at most, in perchlorates, where our DFT code's match a calculation with all the electrons."}, "notes": ["Sites are numbered by element in the order of the structure's list, and are given only where an element's atoms differ by 0.05 e or more.", "A Bader charge is not an oxidation state: in a salt it's usually smaller, and in an alloy it also counts how the atoms share the space.", "Our own script averages the atoms' charges, and gives any maximum of the density on a bond between two like atoms of a non-metal or metalloid to those atoms.", "Electrons between the atoms, as in an electride, count as an atom's unless the density has a maximum there."], "values": {"mean_charges_e": {"Zr": 0.83, "Mo": -1.67}, "charges_of_unlike_sites_e": {"Zr1": 0.73, "Zr2": 0.87}, "mean_basin_volumes_Å3": {"Zr": 18.2, "Mo": 25.3}}, "structure": {"origin_choice": 2, "cell": {"a": 12.543}, "sites": [["Zr", "16c", 0, 0, 0], ["Zr", "48f", 0.4351, 0.125, 0.125], ["Mo", "32e", 0.2105, 0.2105, 0.2105]], "relaxed_in": "r²SCAN", "starting_structure": "a calculated one from the Alexandria database"}, "ground_state": {"method": "r²SCAN", "program": "our DFT code", "energy_above_hull_meV_per_atom": 87, "magnetic_order": "none"}, "run_times": {"this_property": ["Our DFT code, r²SCAN single point with Bader charges (24 atoms, 6×6×6 k-mesh): 26 s on 16 vCPUs (Intel Xeon)."]}}